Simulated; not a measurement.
{"fragment": "CHNH2", "formula": "CH3N", "face": "ε-TaN(10-11)", "about": "Part of a network of reactions for the thermal atomic layer deposition of TaN on itself. The slab was cut from the crystal at rev-vdW-DF2's lattice (a = 5.210, c = 2.913 Å), and is 9.2 Å thick, with its lowest 58% of atoms held and N outermost. In rev-vdW-DF2 it had the lowest surface energy of 12 endings with the film's own formula, of 4 low-index faces that aren't polar, each in its smallest cell. In rev-vdW-DF2's tests of this slab with Cl, CO and an adatom, a finer k-mesh than the energies' moved an energy of adsorption by up to 0.02 eV (0.7%), a wider cell (where the site was the same) by 0.006 eV (0.3%), and more held layers by 0.03 eV (1.1%), where the percentages are of those energies' mean size. Vibrations are taken on a rigid slab, so by the reduced mass the stretch of a bond to one of its N, other than H's, can be a quarter or more too low. The film is taken to be this form of the crystal, though it may grow in another, or be amorphous.", "method": "Plane-wave PAW DFT. rev-vdW-DF2 made the structures and vibrations, from starts that learned potentials proposed, and r²SCAN+rVV10, optB88-vdW and RPBE are single points on those structures. optB88-vdW is close kin to rev-vdW-DF2, so their agreement shows little, and RPBE has no dispersion, so it binds large fragments too weakly. A star marks what is adsorbed. Each fragment is alone in its cell on a clean face, where a film that grows is crowded and rough. Energies are electronic, with no zero-point energy unless they say so. The slab is Ta48N48, with its lowest 56 atoms held, in a cell of 1.12 nm² by 25 Å, with a dipole correction. Its k-mesh is 2×2 shifted for structures and 3×3 shifted for energies, which are extrapolated from a Gaussian smearing of 0.2 eV. Each energy had a search for lower electronic states. rev-vdW-DF2's also tested for a magnet, and the other methods have spin only where it found one. Free molecules and solids were relaxed in rev-vdW-DF2 too, in cells and meshes of their own, and each method has one cutoff for them and the slab. Atoms count as bonded within 1.22 times the sum of their covalent radii plus 0.1 Å, and hollows of different stacking aren't told apart. Wavenumbers are with the slab held still, so by the reduced mass the stretch of a bond to one of its atoms is too low, by up to about half where that atom is much the lighter.", "search": "The learned potential PET-MAD relaxed 40 starts, which were made by docking it at random sites. It then tried 16 changes to the lowest. Another learned potential relaxed 96 more starts. DFT relaxed 4 of the proposed structures.", "known_errors": ["Against 9 binding energies of H, O and small molecules on Ru, Rh and Ir, derived from measurements, the mean absolute error was 0.33 eV (29% of the mean size) in rev-vdW-DF2, 0.49 (43%) in r²SCAN+rVV10, 0.33 (29%) in optB88-vdW and 0.29 (25%) in RPBE. In rev-vdW-DF2, all of them were too strong. RPBE's error is mostly that of NH₃ and two alkanes, which it binds too weakly or not at all. In rev-vdW-DF2, 7 differences between them of over 0.2 eV (0.61 on average) were 25% off, and 100% had the right sign. So rev-vdW-DF2 missed our pass mark (0.2 eV and 25%, with differences under 50% off and 85% right in sign). Trends between faces are barely tested. No measured case had a halogen, a precursor or a large ligand, or was on Mo or a compound.", "A random 75 early fragments were searched again, about three times as hard and from another seed. In rev-vdW-DF2 that found a state over 0.1 eV lower (3% of a mean formation energy) in 6 of them, by at most 0.8 eV. The larger ones among them had had about 50 to 65 starts on PET-MAD, where later ones have 112."], "first_starts_that_became_something_else_on_PET-MAD": {"CNH2* + H*": 1}, "formation_energy_eV": {"reaction": "CH4(g) + NH3(g) → CHNH2* + 2 H2(g)", "rev-vdW-DF2": -0.19, "r²SCAN+rVV10": -0.15, "optB88-vdW": -0.24, "RPBE": 0.61, "range": "0.85 eV, 286% of their mean size (0.09 eV without RPBE)", "signs": "differ, but only by RPBE's"}, "in_rev-vdW-DF2": {"bonded": "C to 2 Ta; N to 1 Ta", "bonds_to_the_slab_Å": {"C1–Ta(s)": [2.23, 2.35], "N3–Ta(s)": [2.19]}, "own_bonds_Å": {"C1–H2": 1.1, "C1–N3": 1.48, "N3–H4": 1.02, "N3–H5": 1.02}, "bader_charge_e": -0.75, "bader_charges_e": {"C1": -0.48, "H2": 0.04, "N3": -1.08, "H4": 0.4, "H5": 0.38}, "work_function_eV": {"clean": 4.28, "with_it": 3.72}, "d_band_centre_of_the_bonded_atoms_when_clean_eV": 0.88, "largest_move_of_a_slab_atom_Å": 0.16, "wavenumbers_cm-1": "122 195 318 421 485 630 701 837 953 1032 1213 1554 2998 3320 3412", "poses_and_their_eV_above_it_on_the_structures_mesh": [["C to 2 Ta; N to 1 Ta", 0.0], ["C to 2 Ta; N to 1 Ta", 0.39], ["C to 2 Ta; N to 2 Ta", 0.4], ["C to 2 Ta; N to 1 Ta", 0.41]], "structure_Å": "C1 0.00 0.00 0.80; H2 0.50 -0.74 1.44; N3 -0.27 1.26 1.52; H4 -1.26 1.45 1.70; H5 0.30 1.46 2.35; Ta(s) -1.57 -0.78 -0.76; Ta(s) 0.46 1.77 -0.48"}, "run_times": ["a search for a fragment's poses with the learned potential PET-MAD (101 atoms): 247 s on 16 vCPUs (Intel Xeon).", "relaxations with a learned potential, and not DFT (101 atoms): 8 s on one shared H100.", "rev-vdW-DF2 relaxation of a slab, 5 runs (96 to 101 atoms): 72 to 175 s each on 16 vCPUs (AMD EPYC).", "rev-vdW-DF2 single point on a slab, with a search for lower electronic states, 3 runs (96 to 101 atoms): 51 to 1,028 s each on 16 vCPUs (AMD EPYC, Intel Xeon).", "r²SCAN+rVV10 single point on a slab, with a search for lower electronic states, 2 runs (96 to 101 atoms): 461 to 514 s each on 16 vCPUs (Intel Xeon).", "optB88-vdW single point on a slab, with a search for lower electronic states, 2 runs (96 to 101 atoms): 78 to 95 s each on 16 vCPUs (AMD EPYC).", "RPBE single point on a slab, with a search for lower electronic states, 2 runs (96 to 101 atoms): 108 to 153 s each on 16 vCPUs (Intel Xeon).", "rev-vdW-DF2 force constants of an adsorbate by finite differences in the DFT code (101 atoms): 974 s on 16 vCPUs (Intel Xeon)."]}